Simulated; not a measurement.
{"formula": "Cs2BaPb2Se4", "space_group": "C2/m", "property": "spin–orbit splittings at the band edges", "method": {"name": "r²SCAN with spin–orbit coupling", "program": "dft", "known_error": "In our tests on 11 semiconductors with no atom heavier than tellurium, r²SCAN's split-off energies were typically 5% under the measured ones (in Carrier and Wei, arXiv:cond-mat/0403409), while its gaps are usually too narrow, and its spin splittings have had only one test against measurement (Sakano et al., arXiv:1205.3005)."}, "notes": ["The bands, and so the gap, were made self-consistent with spin–orbit coupling, with no atom moved.", "The crystal has an inversion, which with time reversal keeps every level twofold, so no band's spins are split.", "Coordinates of k are in the reciprocal axes of the conventional cell.", "The remaining notes are on the crystal's structure and ground state.", "With spin–orbit coupling a gap in r²SCAN+rVV10 is usually too narrow, so it needn't be nearer the real one than the gap without."], "caution": "The crystal's structure or ground state is in some doubt; see the notes after the results.", "structure": {"cell": {"a": 19.111, "b": 4.379, "c": 9.085, "beta": 118.28}, "sites": [["Cs", "4i", 0.1177, 0, 0.5464], ["Ba", "2a", 0, 0, 0], ["Pb", "4i", 0.3099, 0, 0.9605], ["Se", "4i", 0.1906, 0, 0.2433], ["Se", "4i", 0.4609, 0, 0.219]], "relaxed_in": "r²SCAN+rVV10", "starting_structure": "a calculated one from the Alexandria database"}, "values": {"r²SCAN_gap_without_the_coupling_eV": 1.38, "r²SCAN_gap_with_the_coupling_eV": 1.23, "valence_top_at": "near k = (0, 0.08, 0)", "conduction_bottom_at": "Γ", "valence_spin_splitting_meV": 0, "valence_spin_splitting_coefficient_α_eV_Å": 0, "conduction_spin_splitting_meV": 0, "conduction_spin_splitting_coefficient_α_eV_Å": 0}, "ground_state": {"method": "r²SCAN+rVV10", "program": "dft", "energy_above_hull_meV_per_atom": 12, "magnetic_order": "none"}, "notes_on_the_results": {"notes": ["Without the coupling, neither edge is a threefold level that lies clear of the other bands, so no split-off energy is given.", "The remaining notes are on the crystal's structure and ground state.", "Spin–orbit coupling narrows the gap in r²SCAN+rVV10 little, if at all. In our tests on such compounds of Pb, Bi or Po, that gap was typically 20 to 30% narrower than HSE06's, which may itself be too wide."]}, "run_times": {"this_property": ["r²SCAN single point, 2 runs (9 atoms): 7 s (36 k-points) and 22 s (135 k-points) on 4 vCPUs (Intel Xeon).", "r²SCAN single point with band energies, 3 runs (9 atoms, 36 k-points): from 13 s (bands at 20 k-points) to 26 s (bands at 64 k-points) on 4 vCPUs (Intel Xeon), summing to 57 s.", "r²SCAN+SOC single point with band energies (9 atoms, 36 k-points, with a search for the band edges over many further k-points): 15 s on 16 vCPUs (Intel Xeon).", "Together these used 9.7 vCPU-minutes."]}}